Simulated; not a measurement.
{"formula": "Ba2BiSbO6", "space_group": "R-3", "property": "Mössbauer parameters", "of": {"nucleus": "121Sb"}, "method": {"name": "r²SCAN", "program": "dft", "known_error": "In our tests its isomer shifts missed 16 measured ones by 0.5 mm/s on average, and its quadrupole couplings missed 83 measured ones of various elements, three of them Sb's, by 10% in the median."}, "notes": ["The parameters are for atoms at rest. Velocities are for the γ ray of 37.13 keV. The coupling is eQVzz, for the ground level's tabulated quadrupole moment Q of −543 mb (Stone, IAEA, INDC(NDS)-0833, 2021).", "The isomer shift is against InSb, from the density at the nucleus by a straight line that is fitted to the measured shifts of 16 sites. In our tests that line put InSb itself at +0.47 mm/s, and not at zero. How well it ranks similar crystals hasn't been tested.", "Spin–orbit coupling is left out, which can move the gradients at and beside Bi and Sb. In our tests it moved some heavy elements' by next to nothing, and Bi's in Bi₂Se₃ by over half.", "The remaining notes are on the crystal's structure and ground state.", "With spin–orbit coupling a gap in r²SCAN is usually too narrow, so it needn't be nearer the real one than the gap without."], "structure": {"cell": {"a": 6.08, "c": 14.734}, "sites": [["Ba", "6c", 0, 0, 0.2509], ["Bi", "3a", 0, 0, 0], ["Sb", "3b", 0, 0, 0.5], ["O", "18f", 0.027, 0.4679, 0.2447]], "relaxed_in": "r²SCAN", "starting_structure": "a measured one from the Crystallography Open Database"}, "values": {"sites": {"Sb": {"isomer_shift_mm_per_s": 7.49, "quadrupole_coupling_mm_per_s": -0.05, "Vzz_1e21_V_per_m2": 0.115, "asymmetry": 0, "Vzz_axis": "along c"}}}, "ground_state": {"method": "r²SCAN", "program": "dft", "energy_above_hull_meV_per_atom": 0, "magnetic_order": "none"}, "notes_on_the_results": {"notes": ["By Löwdin's projections, Sb's valence shell holds 0.98 s and 1.80 p electrons, of which the p orbital along the axis of Vzz holds 0.60 electrons, and the two across it 0.60 each on average. These counts move charge from anions to cations, so they compare only between sites with like neighbours, and to about 0.03 electron. In our tests an imbalance of under 0.2 electron followed the gradient poorly. In a few test crystals an s electron was worth about −19 mm/s of shift, and a p electron +1.", "The remaining notes are on the crystal's structure and ground state.", "Without spin–orbit coupling, a wide gap in r²SCAN of an oxide of Bi is typically within about 10% of the measured edge of absorption."]}, "run_times": {"this_property": ["r²SCAN single point with electric field gradients (10 atoms, 6×6×6 k-mesh): 7 s on 4 vCPUs (AMD EPYC).", "r²SCAN single point (10 atoms, 6×6×6 k-mesh): 12 s on 4 vCPUs (AMD EPYC).", "Together these used 76 vCPU-seconds."]}}